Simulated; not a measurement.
{"formula": "Eu2TiSbO7", "space_group": "Ima2", "property": "orbital make-up of the electronic states", "method": {"name": "r²SCAN, with Löwdin's projections of the states", "program": "our DFT code", "known_error": "In our tests on 61 crystals, our DFT code and VASP agreed within 0.05 eV on a centre and 1 point on a share nine times in ten, but another choice of orbitals often changes a share by 10 to 60% of itself, and typically moves a centre by 0.1 eV, or by 0.3 for an early metal's d and 0.7 for a metal's p."}, "notes": ["Our DFT code projects the states on free atoms' orbitals, made orthogonal by Löwdin's method, and our own script averages over energy, so counts and shares are approximate.", "A shell's centre is the mean energy of the middle 80% of its filled states, over all its element's atoms, and its marks are the means around their 10% and 90% points. Its count includes its share of the bonds, so a formally empty shell has one too.", "What a shell has below the lowest energy that is counted, as in the 2s bands of N, O and F, is left out, so its count can be short.", "Energies are from the Fermi level, and states are counted down to −12 eV, or −17 for Sb 5s. A shell may have gaps between its marks, so its centre is a mean and needn't be a level. Weight in a distant band can pull a mark far out, and the centre too.", "Densities of states are of both spins, and are converged to about 5%, except beside narrow peaks and in dips. Those at the Fermi level are averaged over about 0.1 eV, so beside a steep edge they take in its tail.", "The rest of the states lies in shells that aren't named, such as most elements' outer s, or in no orbital, as between the atoms. Most metals' empty p shells aren't projected on, so their neighbours' counts and shares take in part of that weight.", "The d shell of Eu is wide enough to take in part of the neighbours' states, so its weight in the filled states and at the Fermi level can be too high.", "These states are calculated without spin–orbit coupling, which would split Eu 4f and Sb 5p.", "The remaining notes are on the crystal's structure and ground state.", "r²SCAN can make the volume of a compound of divalent Eu 5% too small. It also binds trivalent Eu too weakly, by about 0.6 eV for each Eu atom beyond its usual error, in our test against measurement.", "r²SCAN can choose the wrong magnetic order in a metal."], "caution": "The crystal's structure or ground state is in some doubt; see the notes after the results.", "values": {"filled_shells": {"Eu 5d": {"electrons_per_atom": 1.0, "centre_eV": -4.94, "lower_mark_eV": -6.8, "upper_mark_eV": -3.6}, "Eu 4f": {"electrons_per_atom": 6.6, "centre_eV": -0.74, "lower_mark_eV": -1.3, "upper_mark_eV": -0.3}, "Ti 3d": {"electrons_per_atom": 1.9, "centre_eV": -5.73, "lower_mark_eV": -7.5, "upper_mark_eV": -4.2}, "Sb 5s": {"electrons_per_atom": 0.7, "centre_eV": -10.8, "lower_mark_eV": -11.5, "upper_mark_eV": -7.8}, "Sb 5p": {"electrons_per_atom": 1.1, "centre_eV": -7.54, "lower_mark_eV": -8.9, "upper_mark_eV": -5.7}, "O 2p": {"electrons_per_atom": 4.9, "centre_eV": -4.94, "lower_mark_eV": -7.5, "upper_mark_eV": -3.6}}, "states_at_the_fermi_level_per_eV_per_atom": 0.7, "mean_states_per_eV_per_atom_in_ranges_from_the_fermi_level": {"−1.5 to 0 eV": 0.79, "−0.3 to 0 eV": 0.3, "0 to 0.3 eV": 0.3, "0 to 1.5 eV": 0.4}, "shares_at_the_fermi_level_percent": {"Eu 4f": 92, "O 2p": 5, "Eu 5d": 1, "the rest": 1}, "states_at_the_fermi_level_per_eV_per_atom_of_its_element": {"Eu 5d": 0.053, "Eu 4f": 3.57, "Ti 3d": 0.025, "Sb 5s": 0.001, "Sb 5p": 0.011, "O 2p": 0.051}}, "structure": {"cell": {"a": 7.37, "b": 10.399, "c": 7.38}, "sites": [["Eu", "4a", 0, 0, 0], ["Eu", "4b", 0.25, 0.2496, 0.2515], ["Ti", "4b", 0.25, 0.7448, 0.7341], ["Sb", "4a", 0, 0, 0.5016], ["O", "4b", 0.25, 0.0758, 0.5014], ["O", "4b", 0.25, 0.1252, 0.001], ["O", "4b", 0.25, 0.6816, 0.5045], ["O", "8c", 0.0526, 0.6244, 0.805], ["O", "8c", 0.0534, 0.625, 0.1973]], "relaxed_in": "r²SCAN", "starting_structure": "a guess, made by putting other elements into another crystal's structure, and relaxing or resizing it with learned potentials"}, "ground_state": {"method": "r²SCAN", "program": "our DFT code", "energy_above_hull_meV_per_atom": 0, "magnetic_order": "ferromagnetic"}, "notes_on_the_results": {"notes": ["Within 1.5 eV of the Fermi level the density of states, per eV and atom and averaged over about 0.1 eV, is highest (2.48) at −0.65 eV. It stays above half of that from −0.78 to −0.48 eV. Unaveraged, it is under 0.002, as in a gap or a very light band, from about −3.06 to −1.26 eV.", "The remaining notes are on the crystal's structure and ground state.", "Its Eu has a moment of about 6 μB, which marks it as trivalent, or nearly so. The real trivalent ion has no moment in its ground state, since its orbital moment, which is left out here, cancels its spin. r²SCAN also puts its one empty majority-spin 4f level at or just above the Fermi level, which closes any real gap or makes it far too narrow.", "The ground state's Fermi level lies about 0.1 eV above a gap of about 0.3 eV, with 2 electrons between them for every 22 atoms. r²SCAN puts europium's filled 4f states too high, which often closes a gap, and then makes its magnetic order unreliable. In that functional the crystal's electrons nearly fill whole bands, so the real one may well be a semiconductor."]}, "run_times": {"this_property": ["Our DFT code, r²SCAN single point with density of states (22 atoms, 7×7×7 k-mesh, 13×13×13 k-mesh for the density of states, spin-polarised): 15 min on 32 vCPUs (Intel Xeon)."]}}